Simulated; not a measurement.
{"formula": "Y6Rh2AuTe3", "space_group": "C2/m", "property": "plasma frequency and Fermi velocity", "method": {"name": "r²SCAN+rVV10", "program": "The DFT code and BoltzTraP2 26.3.1", "known_error": "In our tests on 28 metals, its plasma frequencies missed the measured ones by 13% in the median and were mostly too high, most of all in the magnets Fe and FeSn, at 1.7 and 2.6 times the measured."}, "notes": ["BoltzTraP2 interpolated the bands from 1459 irreducible k-points. The sums over the Fermi surface are at 300 K, without spin–orbit coupling. The plasma frequency is Drude's, unscreened. All electrons are taken to have one mean free path λ, which isn't calculated. Correlations that make electrons heavier are left out."], "structure": {"cell": {"a": 7.168, "b": 12.381, "c": 7.596, "beta": 108.2}, "sites": [["Y", "4i", 0.2818, 0, 0.7917], ["Y", "8j", 0.247, 0.1754, 0.2134], ["Rh", "4g", 0, 0.332, 0], ["Au", "2a", 0, 0, 0], ["Te", "2d", 0, 0.5, 0.5], ["Te", "4h", 0, 0.161, 0.5]], "relaxed_in": "r²SCAN+rVV10", "starting_structure": "a calculated one from the Alexandria database"}, "values": {"plasma_frequency_eV": 2.78, "rms_fermi_velocity_1e5_m_per_s": 4.05, "resistivity_times_mean_free_path_1e-16_ohm_m2": 28.7, "lowest_plasma_frequency_eV": 2.51, "highest_plasma_frequency_eV": 3.14, "resistivity_times_mean_free_path_along_best_axis_1e-16_ohm_m2": 24.3, "resistivity_times_mean_free_path_along_worst_axis_1e-16_ohm_m2": 31.6}, "ground_state": {"method": "r²SCAN+rVV10", "program": "dft", "energy_above_hull_meV_per_atom": 81, "magnetic_order": "none"}, "notes_on_the_results": {"notes": ["The plasma frequency is 3.14 eV at 12° from the normal to the ab plane, 2.65 at 12° from a and 2.51 along b, with a root mean square of 2.78. On their own k-mesh, these sums have 0.48 states per eV and atom at the Fermi level.", "The resistivity times λ is 24.3 × 10⁻¹⁶ Ω m² at 17° from the normal to the ab plane, 31.4 at 17° from a and 31.6 along b, with a harmonic mean of 28.7."]}, "run_times": {"this_property": ["r²SCAN+rVV10 single point with band energies, 8 runs (12 atoms, 160 k-points): from 23 s (bands at 77 k-points) to 87 s (bands at 730 k-points) on 16 vCPUs, summing to 5.7 min.", "BoltzTraP2, band interpolation and Boltzmann transport, 4 runs (12 atoms, 6 bands): from 3 s (77 irreducible k-points) to 12 s (1,459 irreducible k-points) on 4 vCPUs (AMD EPYC), summing to 24 s.", "Together these used 93 vCPU-minutes."]}}